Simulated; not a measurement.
{"formula": "CeNi2Al3", "space_group": "P6/mmm", "property": "formation and cohesive energy", "units": {"formation energy": "eV per atom", "cohesive energy": "eV per atom"}, "notes": ["These energies are for 0 K, without zero-point motion, and without spin–orbit coupling unless their method names it.", "The starting structure is a calculated one from the Materials Project, with 6 atoms in the primitive cell.", "Each ground state has the lowest of a few collinear magnetic orders, which needn't be the real crystal's.", "A method without structure_from relaxed the crystal itself. Its time sums all of its runs on this crystal, with any search of magnetic orders. A method with structure_from starts from that ground state, whose runs its time leaves out, and so does one with relaxed_again_from, which then relaxes the crystal by its own method. Runs on elements and free atoms, which many crystals share, are mostly left out too. Machines differ, so like runs' times can differ severalfold. K-points are counted before symmetry."], "notes_on_several_methods": [{"methods": ["B3LYP", "HSE06", "HSE06+D3", "HSEsol", "PBE0", "r²SCAN0", "r²SCANh"], "note": "Elemental Ni's magnetic order and energy are in doubt, since its d orbitals have several states. In our tests in HSE06, a ferromagnet of lower symmetry lay 0.05 eV per atom below the cubic one that was compared."}], "calculated": {"the local density approximation": [{"method": "LDA", "program": "our DFT code", "notes": ["Its PAW files were made for PBE, and in tests two programs' LDA formation energies typically differed by 0.01 eV per atom, and by 0.02 in oxides."], "values": {"formation energy": -0.58}, "magnetic_order": "none", "vCPU_hours": 0.27, "longest_run": "Our DFT code, LDA single point (12 atoms, 240 k-points, spin-polarised, light settings): 46 s on 4 vCPUs (AMD EPYC)"}], "GGAs": [{"method": "AM05", "program": "VASP 6.6.1", "values": {"formation energy": -0.574}, "magnetic_order": "none"}, {"method": "BLYP", "program": "our DFT code", "values": {"formation energy": -0.647}, "magnetic_order": "antiferromagnetic, undecided", "vCPU_hours": 1.2, "longest_run": "Our DFT code, BLYP relaxation (12 atoms, 600 k-points, spin-polarised, 4 steps): 63 s on 16 vCPUs (AMD EPYC)"}, {"method": "PBE", "program": "our DFT code", "values": {"formation energy": -0.603}, "magnetic_order": "none", "vCPU_hours": 0.34, "longest_run": "Our DFT code, PBE single point (12 atoms, 240 k-points, spin-polarised, light settings): 66 s on 4 vCPUs (AMD EPYC)"}, {"method": "PBEsol", "program": "our DFT code", "values": {"formation energy": -0.576}, "magnetic_order": "none", "vCPU_hours": 0.29, "longest_run": "Our DFT code, PBEsol single point (12 atoms, 240 k-points, spin-polarised, light settings): 53 s on 4 vCPUs (AMD EPYC)"}, {"method": "revPBE", "program": "our DFT code", "values": {"formation energy": -0.604}, "magnetic_order": "none", "vCPU_hours": 0.71, "longest_run": "Our DFT code, revPBE single point (12 atoms, 240 k-points, spin-polarised, light settings): 77 s on 4 vCPUs (AMD EPYC)"}, {"method": "RPBE", "program": "our DFT code", "values": {"formation energy": -0.605}, "magnetic_order": "none", "vCPU_hours": 1.2, "longest_run": "Our DFT code, RPBE single point (12 atoms, 240 k-points, spin-polarised, light settings): 1.9 min on 4 vCPUs (AMD EPYC)"}], "GGAs with dispersion forces": [{"method": "BEEF-vdW", "program": "VASP 6.6.1", "values": {"formation energy": -0.611}, "magnetic_order": "none"}, {"method": "optB86b-vdW", "program": "VASP 6.6.1", "values": {"formation energy": -0.594}, "magnetic_order": "none"}, {"method": "optB88-vdW", "program": "VASP 6.6.1", "values": {"formation energy": -0.619}, "magnetic_order": "none"}, {"method": "PBE+D3", "program": "our DFT code", "values": {"formation energy": -0.589}, "magnetic_order": "none", "vCPU_hours": 0.3, "longest_run": "Our DFT code, PBE+D3 single point (12 atoms, 240 k-points, spin-polarised, light settings): 58 s on 4 vCPUs (AMD EPYC)"}, {"method": "rev-vdW-DF2", "program": "VASP 6.6.1", "values": {"formation energy": -0.602}, "magnetic_order": "none"}, {"method": "revPBE+D3", "program": "our DFT code", "values": {"formation energy": -0.571}, "magnetic_order": "none", "vCPU_hours": 0.18, "longest_run": "Our DFT code, revPBE+D3 single point (12 atoms, 240 k-points, spin-polarised, light settings): 58 s on 4 vCPUs (AMD EPYC)"}, {"method": "rVV10", "program": "VASP 6.6.1", "values": {"formation energy": -0.606}, "magnetic_order": "none"}, {"method": "vdW-DF-cx", "program": "VASP 6.6.1", "values": {"formation energy": -0.578}, "magnetic_order": "none"}, {"method": "vdW-DF2", "program": "VASP 6.6.1", "values": {"formation energy": -0.648}, "magnetic_order": "none"}, {"method": "vdW-DF3-opt2", "program": "VASP 6.6.1", "values": {"formation energy": -0.602}, "magnetic_order": "none"}], "meta-GGAs": [{"method": "LAK", "program": "VASP 6.6.1", "values": {"formation energy": -0.593}, "magnetic_order": "antiferromagnetic, undecided"}, {"method": "revTPSS", "program": "VASP 6.6.1", "notes": ["In our tests this functional took one or more elements, which it isn't run on, to energies that seem too low by over 0.1 eV per atom. A compound could do the same."], "values": {"formation energy": -0.563}, "magnetic_order": "none"}, {"method": "r²SCAN", "program": "our DFT code", "values": {"formation energy": -0.614, "cohesive energy": 4.62}, "magnetic_order": "antiferromagnetic", "vCPU_hours": 1.8, "longest_run": "Our DFT code, r²SCAN single point (12 atoms, 600 k-points, spin-polarised): 2.1 min on 16 vCPUs (Intel Xeon)"}, {"method": "r²SCAN", "program": "VASP 6.6.1", "values": {"formation energy": -0.616, "cohesive energy": 4.63}, "magnetic_order": "antiferromagnetic"}, {"method": "r²SCAN+D3", "program": "our DFT code", "values": {"formation energy": -0.604}, "magnetic_order": "antiferromagnetic", "vCPU_hours": 2.9, "longest_run": "Our DFT code, r²SCAN+D3 single point (12 atoms, 650 k-points, spin-polarised): 4.5 min on 16 vCPUs (Intel Xeon)"}, {"method": "r²SCAN+D4", "program": "our DFT code", "values": {"formation energy": -0.608}, "magnetic_order": "antiferromagnetic", "vCPU_hours": 2.6, "longest_run": "Our DFT code, r²SCAN+D4 single point (12 atoms, 240 k-points, spin-polarised, light settings): 3.4 min on 16 vCPUs (Intel Xeon)"}, {"method": "r²SCAN+rVV10", "program": "our DFT code", "values": {"formation energy": -0.598, "cohesive energy": 4.83}, "magnetic_order": "antiferromagnetic", "vCPU_hours": 1.5, "longest_run": "Our DFT code, r²SCAN+rVV10 single point (12 atoms, 600 k-points, spin-polarised): 2.2 min on 16 vCPUs (AMD EPYC)"}], "hybrid functionals": [{"method": "B3LYP", "program": "our DFT code", "notes": ["Elemental Ce has several states of the f electrons in B3LYP, and we haven't checked that the lowest is found. So a formation energy is less sure than usual."], "values": {"formation energy": -0.727}, "magnetic_order": "ferromagnetic, undecided", "vCPU_hours": 21, "longest_run": "Our DFT code, B3LYP relaxation (12 atoms, 108 k-points, spin-polarised, 5 steps): 21 min on 16 vCPUs (AMD EPYC)", "notes_on_the_results": {"notes": ["Its formation energy is from double hcp Ce (space group P6_3/mmc, ferromagnetic in the lowest state that our search found in B3LYP; B3LYP puts this form 18 meV per atom lower than fcc Ce), ferromagnetic fcc Ni (space group Fm-3m) and fcc Al (space group Fm-3m)."]}}, {"method": "HSE06", "program": "our DFT code", "notes": ["Elemental Ce has several states of the f electrons in HSE06, and we haven't checked that the lowest is found. So a formation energy is less sure than usual."], "values": {"formation energy": -0.661}, "magnetic_order": "ferromagnetic", "vCPU_hours": 22, "longest_run": "Our DFT code, HSE06 single point (12 atoms, 108 k-points, spin-polarised): 26 min on 16 vCPUs (Intel Xeon)", "notes_on_the_results": {"notes": ["Its formation energy is from distorted fcc Ce (space group I4/mmm, ferromagnetic in the lowest state that our search found in HSE06), fcc Ni (space group Fm-3m, antiferromagnetic in the lowest state that our search found in HSE06, unlike the real metal) and fcc Al (space group Fm-3m)."]}}, {"method": "HSE06+D3", "program": "our DFT code", "notes": ["Elemental Ce has several states of the f electrons in HSE06+D3, and we haven't checked that the lowest is found. So a formation energy is less sure than usual."], "values": {"formation energy": -0.684}, "magnetic_order": "antiferromagnetic, undecided", "vCPU_hours": 20, "longest_run": "Our DFT code, HSE06+D3 single point (12 atoms, 108 k-points, spin-polarised): 25 min on 16 vCPUs (AMD EPYC)", "notes_on_the_results": {"notes": ["Its formation energy is from distorted fcc Ce (space group I4/mmm, ferromagnetic in the lowest state that our search found in HSE06+D3), ferromagnetic fcc Ni (space group Fm-3m) and fcc Al (space group Fm-3m)."]}}, {"method": "HSEsol", "program": "our DFT code", "notes": ["Elemental Ce has several states of the f electrons in HSEsol, and we haven't checked that the lowest is found. So a formation energy is less sure than usual."], "values": {"formation energy": -0.673}, "magnetic_order": "antiferromagnetic, undecided", "vCPU_hours": 12, "longest_run": "Our DFT code, HSEsol relaxation (12 atoms, 108 k-points, spin-polarised, 5 steps): 10 min on 16 vCPUs (AMD EPYC)", "notes_on_the_results": {"notes": ["Its formation energy is from fcc Ce (space group Fm-3m, ferromagnetic in the lowest state that our search found in HSEsol), ferromagnetic fcc Ni (space group Fm-3m) and fcc Al (space group Fm-3m)."]}}, {"method": "PBE0", "program": "our DFT code", "notes": ["Elemental Ce has several states of the f electrons in PBE0, and we haven't checked that the lowest is found. So a formation energy is less sure than usual."], "values": {"formation energy": -0.679}, "magnetic_order": "ferromagnetic, undecided", "vCPU_hours": 21, "longest_run": "Our DFT code, PBE0 single point (12 atoms, 108 k-points, spin-polarised): 35 min on 16 vCPUs (AMD EPYC)", "notes_on_the_results": {"notes": ["Its formation energy is from double hcp Ce (space group P6_3/mmc, ferromagnetic in the lowest state that our search found in PBE0; PBE0 puts this form 16 meV per atom lower than fcc Ce), fcc Ni (space group Fm-3m, antiferromagnetic in the lowest state that our search found in PBE0, unlike the real metal) and fcc Al (space group Fm-3m)."]}}, {"method": "r²SCAN0", "program": "our DFT code", "notes": ["Elemental Ce has several states of the f electrons in r²SCAN0, and we haven't checked that the lowest is found. So a formation energy is less sure than usual."], "values": {"formation energy": -0.631}, "magnetic_order": "ferromagnetic, undecided", "vCPU_hours": 24, "longest_run": "Our DFT code, r²SCAN0 single point (12 atoms, 108 k-points, spin-polarised): 31 min on 16 vCPUs (Intel Xeon)", "notes_on_the_results": {"notes": ["Its formation energy is from distorted fcc Ce (space group I4/mmm, ferromagnetic in the lowest state that our search found in r²SCAN0), fcc Ni (space group Fm-3m, antiferromagnetic in the lowest state that our search found in r²SCAN0, unlike the real metal) and fcc Al (space group Fm-3m)."]}}, {"method": "r²SCANh", "program": "our DFT code", "notes": ["Elemental Ce has several states of the f electrons in r²SCANh, and we haven't checked that the lowest is found. So a formation energy is less sure than usual."], "values": {"formation energy": -0.656}, "magnetic_order": "ferromagnetic, undecided", "vCPU_hours": 14, "longest_run": "Our DFT code, r²SCANh relaxation (12 atoms, 108 k-points, spin-polarised, 5 steps): 18 min on 16 vCPUs (AMD EPYC)", "notes_on_the_results": {"notes": ["Its formation energy is from double hcp Ce (space group P6_3/mmc, ferrimagnetic in the lowest state that our search found in r²SCANh; r²SCANh puts this form 228 meV per atom lower than fcc Ce), ferromagnetic fcc Ni (space group Fm-3m) and fcc Al (space group Fm-3m)."]}}]}, "without_a_value": [{"methods": ["PBE+U in our DFT code"], "why": "Our set-up doesn't run it: PBE+U's Hubbard U and elements' energies were fitted to oxides, and don't hold in an alloy."}, {"methods": ["SCAN in VASP"], "why": "Our set-up doesn't run it."}, {"methods": ["MS2 in VASP"], "why": "It gave no result. The electrons settled in another state when the bands were calculated."}, {"methods": ["OFR2 in VASP"], "why": "It gave no result. The electrons did not reach self-consistency."}]}